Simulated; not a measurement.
{"material": "Nb(110) on Ti-ended Ti₂SC(0001) (211 MAX structure)", "family": "metal films on conducting carbides and nitrides", "design": {"metal": "Nb(110)", "substrate": "Ti2SC(0001):Ti"}, "interface": "Nb(110) on Ti-ended Ti₂SC(0001) (211 MAX structure)", "metal_structure": "bcc", "model": "A clean film on a clean face, at 0 K. It is strained to a common cell with at least six of its atoms to a layer, and never to a smaller one or a multiple of that, even where the two lattices match, so it usually meets the face at many different sites. The work of adhesion is the work to part them, or twice the metal's surface energy if that is less. The contact angle follows from it by the Young–Dupré equation.", "method": "r²SCAN+rVV10 with PAW at 450 eV, in the DFT code. The learned potential PET-MAD searched for the face's reconstruction and the film's placing, and DFT relaxed the lowest that it found, with the ceramic's lower half held and the film's outer layers rigid. There is no dipole correction. Each material's crystal and surface energy, and an insulator's band edges, were calculated once beforehand, and aren't among this design's timed runs.", "check_against_measurements": {"summary": "The work of adhesion was compared with published wetting, mostly read at second hand (Samsonov 1980, Xiao 1996, Nicholas 1998, Frage 2002, and others). Nearly all is of liquid drops, whose works were divided by 0.78, the median ratio of the liquids' measured tensions to the calculated surface energies. Only six pairs on these crystals were scored, too few for a verdict. Changes between Ag, Cu, Co and Ni on TiN were 0.89 J/m² off, against 1.68 for predicting none. The one change of substrate was 2.7 J/m² off, against a single doubtful angle for Co on ZrN, so the least change is supported only for a change of metal. On TiN and TiC, Ag, Cu, Co and Sn came out 0.5 to 1.2 J/m² too high. Pairs that reacted in the laboratory or were disputed were left out, though some are allowed here, such as Co on TiC. The angle was not scored, and the height is unchecked. Those six are all on the rock salt structure. Two that were found later, Cu on Mo₂C and Ag on Ti₂SnC, were missed by 0.1 and 0.2 J/m². The second was calculated to wet fully, so its value is just twice silver's surface energy. The other structures are unchecked, as are films of Sb, Bi and compounds.", "properties": {"work of adhesion": {"bar": "missed, with an error in a change of 1.30 J/m² where at most 0.45 was allowed, on 4 independent changes where 8 were needed", "least_change_taken_as_resolved": "1.5 J/m²"}}}, "warnings": ["This face's ending names its highest atoms, or an ionic crystal's highest cation, which needn't make up its whole outer plane."], "work_of_adhesion_J_per_m2": 4.15, "work_to_part_J_per_m2": 4.15, "work_to_part_before_sides_relax_J_per_m2": 4.31, "work_to_part_by_PET_MAD_J_per_m2": 3.78, "given_back_as_sides_relax_J_per_m2": {"film": 0.1, "ceramic": 0.06}, "contact_angle_degrees": 48, "metal_surface_energy_J_per_m2": 2.48, "ceramic_surface_energy_mean_of_both_faces_J_per_m2": 2.76, "first_layer_above_highest_ceramic_atom_angstrom": 2.53, "first_layer_to_nearest_ceramic_atom": {"Nb–S": {"least_angstrom": 6.55, "mean_angstrom": 6.59, "film_atoms": 6, "film_atoms_near_the_least": 6, "near_means_within_angstrom": 0.35}, "Nb–Ti": {"least_angstrom": 2.71, "mean_angstrom": 2.87, "film_atoms": 6, "film_atoms_near_the_least": 6, "near_means_within_angstrom": 0.35}, "Nb–C": {"least_angstrom": 3.65, "mean_angstrom": 3.8, "film_atoms": 6, "film_atoms_near_the_least": 6, "near_means_within_angstrom": 0.35}}, "in_the_top_angstrom_of_a_cell_of_the_bare_face": "1 Ti", "area_angstrom2": 44.2, "film_principal_strains": [-0.0104, -0.0304], "angle_as_laid_between_film_shortest_in_plane_bond_and_face_shortest_repeat_degrees": 19.1, "k_mesh": [5, 3, 1], "crystals": ["Ti₂SC is indexed in P63/mmc, with a = 3.195 Å, c = 11.201 Å, as DFT relaxed it. It started from the Crystallography Open Database's entry 9008971, which PET-MAD relaxed first."], "structure_relaxed_by_PET_MAD": {"cell_angstrom": [[-4.793, 2.767, 0.0], [-1.598, -8.302, 0.0], [0.0, 0.0, 30.261]], "elements": ["S", "S", "S", "S", "S", "Ti", "Ti", "Ti", "Ti", "Ti", "C", "C", "C", "C", "C", "Ti", "Ti", "Ti", "Ti", "Ti", "S", "S", "S", "S", "S", "Ti", "Ti", "Ti", "Ti", "Ti", "C", "C", "C", "C", "C", "Ti", "Ti", "Ti", "Ti", "Ti", "Nb", "Nb", "Nb", "Nb", "Nb", "Nb", "Nb", "Nb", "Nb", "Nb", "Nb", "Nb", "Nb", "Nb", "Nb", "Nb", "Nb", "Nb", "Nb", "Nb", "Nb", "Nb", "Nb", "Nb"], "positions_angstrom": [[-4.794, -4.612, 5.5], [-3.196, -1.845, 5.5], [-1.598, -4.612, 5.5], [-1.598, 0.922, 5.5], [-4.794, 0.922, 5.5], [-1.599, -6.457, 7.004], [-4.794, -0.922, 7.004], [-3.196, -3.69, 7.004], [-3.196, 1.845, 7.004], [-1.599, -0.922, 7.004], [-3.196, -5.534, 8.258], [-1.598, -2.767, 8.258], [-4.794, -2.767, 8.258], [-0.0, 0.0, 8.258], [-3.196, 0.0, 8.258], [-4.793, -4.612, 9.351], [-3.195, -1.845, 9.351], [-1.598, -4.612, 9.351], [-1.598, 0.922, 9.351], [-4.793, 0.922, 9.351], [-1.598, -6.457, 11.055], [-4.793, -0.923, 11.06], [-3.197, -3.69, 11.054], [-3.197, 1.841, 11.06], [-1.596, -0.928, 11.057], [-4.799, -4.615, 12.755], [-3.188, -1.851, 12.771], [-1.607, -4.602, 12.761], [-1.591, 0.919, 12.757], [-4.793, 0.918, 12.764], [-3.211, -5.546, 13.882], [-1.616, -2.779, 13.916], [-4.803, -2.747, 13.883], [-4.776, 2.778, 13.888], [-3.174, -0.02, 13.888], [-1.596, -6.421, 14.994], [-4.79, -0.894, 15.01], [-3.269, -3.725, 15.004], [-3.198, 1.804, 15.011], [-1.524, -0.924, 15.005], [-5.562, -4.952, 17.508], [-4.981, -2.298, 17.543], [-6.208, -7.586, 17.535], [-7.961, -3.543, 17.54], [-7.267, -0.781, 17.62], [-8.684, -6.254, 17.639], [-7.048, -5.616, 20.004], [-6.5, -2.882, 19.98], [-5.989, -0.098, 19.98], [-4.643, -6.976, 19.984], [-4.1, -4.242, 20.004], [-3.576, -1.458, 19.995], [-5.574, -4.925, 22.431], [-5.042, -2.158, 22.431], [-6.107, -7.693, 22.431], [-7.971, -3.542, 22.431], [-7.438, -0.774, 22.431], [-8.504, -6.309, 22.431], [-7.039, -5.617, 24.761], [-6.506, -2.85, 24.761], [-5.974, -0.082, 24.761], [-4.642, -7.001, 24.761], [-4.11, -4.234, 24.761], [-3.577, -1.466, 24.761]]}, "structure_relaxed_by_DFT": {"cell_angstrom": [[-4.793, 2.767, 0.0], [-1.598, -8.302, 0.0], [0.0, 0.0, 30.261]], "elements": ["S", "S", "S", "S", "S", "Ti", "Ti", "Ti", "Ti", "Ti", "C", "C", "C", "C", "C", "Ti", "Ti", "Ti", "Ti", "Ti", "S", "S", "S", "S", "S", "Ti", "Ti", "Ti", "Ti", "Ti", "C", "C", "C", "C", "C", "Ti", "Ti", "Ti", "Ti", "Ti", "Nb", "Nb", "Nb", "Nb", "Nb", "Nb", "Nb", "Nb", "Nb", "Nb", "Nb", "Nb", "Nb", "Nb", "Nb", "Nb", "Nb", "Nb", "Nb", "Nb", "Nb", "Nb", "Nb", "Nb"], "positions_angstrom": [[-4.794, -4.612, 5.5], [-3.196, -1.845, 5.5], [-1.598, -4.612, 5.5], [-1.598, 0.922, 5.5], [-4.794, 0.922, 5.5], [-1.599, -6.457, 7.004], [-4.794, -0.922, 7.004], [-3.196, -3.69, 7.004], [-3.196, 1.845, 7.004], [-1.599, -0.922, 7.004], [-3.196, -5.534, 8.258], [-1.598, -2.767, 8.258], [-4.794, -2.767, 8.258], [-0.0, 0.0, 8.258], [-3.196, 0.0, 8.258], [-4.793, -4.612, 9.351], [-3.195, -1.845, 9.351], [-1.598, -4.612, 9.351], [-1.598, 0.922, 9.351], [-4.793, 0.922, 9.351], [-1.599, -6.457, 11.049], [-4.794, -0.922, 11.053], [-3.198, -3.69, 11.047], [-3.197, 1.844, 11.055], [-1.596, -0.926, 11.05], [-4.799, -4.614, 12.739], [-3.191, -1.851, 12.741], [-1.604, -4.606, 12.736], [-1.596, 0.921, 12.734], [-4.789, 0.918, 12.735], [-3.208, -5.547, 13.863], [-1.612, -2.772, 13.867], [-4.804, -2.746, 13.868], [-4.778, 2.775, 13.859], [-3.173, -0.017, 13.86], [-1.601, -6.428, 14.963], [-4.793, -0.892, 14.96], [-3.244, -3.712, 14.963], [-3.199, 1.803, 14.976], [-1.535, -0.926, 14.961], [-5.567, -4.942, 17.465], [-4.953, -2.29, 17.487], [-6.208, -7.593, 17.479], [-7.966, -3.525, 17.49], [-7.27, -0.797, 17.56], [-8.656, -6.226, 17.573], [-7.056, -5.625, 19.938], [-6.512, -2.875, 19.915], [-5.974, -0.084, 19.908], [-4.643, -6.976, 19.918], [-4.096, -4.217, 19.935], [-3.58, -1.468, 19.921], [-5.576, -4.928, 22.295], [-5.043, -2.16, 22.295], [-6.108, -7.695, 22.295], [-7.972, -3.544, 22.295], [-7.44, -0.777, 22.295], [-8.505, -6.311, 22.295], [-7.04, -5.62, 24.625], [-6.508, -2.852, 24.625], [-5.975, -0.085, 24.625], [-4.644, -7.003, 24.625], [-4.111, -4.236, 24.625], [-3.579, -1.469, 24.625]]}, "run_times": ["search of a film's placings with PET-MAD (64 atoms): 44 s on 16 vCPUs (AMD EPYC).", "r²SCAN+rVV10 relaxation of a slab, 5 runs (24 to 64 atoms): 29 to 99 s each on 16 vCPUs (AMD EPYC, Intel Xeon)."]}